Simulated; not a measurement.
{"fragment": "CH3N(CH)CH2", "formula": "C3H6N", "face": "Pt(111)", "about": "Part of a network of reactions for the thermal atomic layer deposition of Pt on itself. The slab was cut from the crystal at rev-vdW-DF2's lattice (a = 3.954 Å), and is 6.8 Å thick, with its lowest 50% of atoms held. In rev-vdW-DF2's tests of this slab with Cl, CO and an adatom, a finer k-mesh than the energies' moved an energy of adsorption by up to 0.02 eV (1.5%), a wider cell (where the site was the same) by 0.03 eV (1.7%), and more held layers by 0.04 eV (2.7%), where the percentages are of those energies' mean size.", "method": "Plane-wave PAW DFT. rev-vdW-DF2 made the structures and vibrations, from starts that learned potentials proposed, and r²SCAN+rVV10, optB88-vdW and RPBE are single points on those structures. optB88-vdW is close kin to rev-vdW-DF2, so their agreement shows little, and RPBE has no dispersion, so it binds large fragments too weakly. A star marks what is adsorbed. Each fragment is alone in its cell on a clean face, where a film that grows is crowded and rough. Energies are electronic, with no zero-point energy unless they say so. The slab is Pt76, with its lowest 38 atoms held, in a cell of 1.29 nm² by 25 Å, with a dipole correction. Its k-mesh is 2×2 shifted for structures and 3×3 shifted for energies, which are extrapolated from a Gaussian smearing of 0.2 eV. Each energy had a search for lower electronic states. rev-vdW-DF2's also tested for a magnet, and the other methods have spin only where it found one. Free molecules and solids were relaxed in rev-vdW-DF2 too, in cells and meshes of their own, and each method has one cutoff for them and the slab. Atoms count as bonded within 1.22 times the sum of their covalent radii plus 0.1 Å, and hollows of different stacking aren't told apart. Wavenumbers are with the slab held still, so by the reduced mass the stretch of a bond to one of its atoms is too low, by up to about half where that atom is much the lighter.", "search": "The learned potential PET-MAD relaxed 112 starts, which were made by docking it at random sites. It then tried 64 changes to the lowest. Another learned potential relaxed 144 more starts. DFT relaxed 5 of the proposed structures.", "known_errors": ["Against 9 binding energies of H, O and small molecules on Ru, Rh and Ir, derived from measurements, the mean absolute error was 0.33 eV (29% of the mean size) in rev-vdW-DF2, 0.49 (43%) in r²SCAN+rVV10, 0.33 (29%) in optB88-vdW and 0.29 (25%) in RPBE. In rev-vdW-DF2, all of them were too strong. RPBE's error is mostly that of NH₃ and two alkanes, which it binds too weakly or not at all. In rev-vdW-DF2, 7 differences between them of over 0.2 eV (0.61 on average) were 25% off, and 100% had the right sign. So rev-vdW-DF2 missed our pass mark (0.2 eV and 25%, with differences under 50% off and 85% right in sign). Trends between faces are barely tested. No measured case had a halogen, a precursor or a large ligand, or was on Mo or a compound.", "A random 75 early fragments were searched again, about three times as hard and from another seed. In rev-vdW-DF2 that found a state over 0.1 eV lower (3% of a mean formation energy) in 6 of them, by at most 0.8 eV. The larger ones among them had had about 50 to 65 starts on PET-MAD, where later ones have 112."], "first_starts_that_became_something_else_on_PET-MAD": {"cyclo[CH2CHN(CH3)]*": 2}, "formation_energy_eV": {"reaction": "3 CH4(g) + NH3(g) → CH3N(CH)CH2* + 4.5 H2(g)", "rev-vdW-DF2": 2.21, "r²SCAN+rVV10": 2.39, "optB88-vdW": 2.19, "RPBE": 3.64, "range": "1.45 eV, 56% of their mean size (0.20 eV without RPBE)", "signs": "agree"}, "in_rev-vdW-DF2": {"bonded": "C to 1 Pt (×2)", "bonds_to_the_slab_Å": {"C1–Pt(s)": [1.93], "C4–Pt(s)": [2.04]}, "own_bonds_Å": {"C1–N3": 1.31, "N3–C4": 1.48, "N3–C7": 1.47}, "bader_charge_e": 0.25, "bader_charges_e": {"C1": 0.55, "N3": -1.12, "C4": 0.22, "C7": 0.32}, "work_function_eV": {"clean": 5.95, "with_it": 4.57}, "d_band_centre_of_the_bonded_atoms_when_clean_eV": -2.18, "largest_move_of_a_slab_atom_Å": 0.16, "wavenumbers_cm-1": "48 108 136 142 210 305 348 356 649 713 727 856 863 1038 1092 1111 1149 1184 1313 1375 1397 1426 1443 1567 2925 2953 2972 3012 3016 3057", "poses_and_their_eV_above_it_on_the_structures_mesh": [["C to 1 Pt (×2)", 0.0], ["C to 2 Pt; C to 1 Pt", 0.09], ["C to 2 Pt; N to 1 Pt; C to 1 Pt", 0.14]], "structure_Å": "C1 0.00 0.00 2.08; H2 -0.71 -0.57 2.69; N3 0.89 0.66 2.77; C4 1.95 1.51 2.19; H5 2.91 1.14 2.59; H6 1.78 2.54 2.57; C7 0.90 0.62 4.23; H8 1.86 0.20 4.58; H9 0.79 1.63 4.63; H10 0.08 -0.01 4.59; Pt(s) -0.18 -0.09 0.16; Pt(s) 2.07 1.58 0.15"}, "run_times": ["a search for a fragment's poses with the learned potential PET-MAD (86 atoms): 624 s on 16 vCPUs (AMD EPYC).", "relaxations with a learned potential, and not DFT (86 atoms): 26 s on one shared H100.", "rev-vdW-DF2 relaxation of a slab, 6 runs (76 to 86 atoms): 85 to 1,008 s each on 16 vCPUs (AMD EPYC, Intel Xeon).", "rev-vdW-DF2 single point on a slab, with a search for lower electronic states, 4 runs (76 to 86 atoms): 26 to 677 s each on 16 vCPUs (AMD EPYC, Intel Xeon).", "r²SCAN+rVV10 single point on a slab, with a search for lower electronic states, 2 runs (76 to 86 atoms): 201 to 546 s each on 16 vCPUs (AMD EPYC, Intel Xeon).", "optB88-vdW single point on a slab, with a search for lower electronic states, 2 runs (76 to 86 atoms): 92 to 106 s each on 16 vCPUs (AMD EPYC).", "RPBE single point on a slab, with a search for lower electronic states, 2 runs (76 to 86 atoms): 88 to 92 s each on 16 vCPUs (AMD EPYC, Intel Xeon).", "rev-vdW-DF2 force constants of an adsorbate by finite differences in the DFT code, 2 runs (86 atoms): 1,556 to 2,037 s each on 16 vCPUs (Intel Xeon)."]}